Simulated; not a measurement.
{"formula": "La5Ga2Te2", "space_group": "Cmce", "property": "Bader charges", "method": {"name": "r²SCAN+rVV10, with Bader's analysis of the density", "program": "our DFT code", "known_error": "In our tests on over 100 crystals, our DFT code's and VASP's mean charges of an element differed by 0.01 e in the median, and by about 0.3 e at most, in perchlorates, where our DFT code's match a calculation with all the electrons."}, "notes": ["Sites are numbered by element in the order of the structure's list, and are given only where an element's atoms differ by 0.05 e or more.", "A Bader charge is not an oxidation state: in a salt it's usually smaller, and in an alloy it also counts how the atoms share the space.", "Our own script averages the atoms' charges, and gives any maximum of the density on a bond between two like atoms of a non-metal or metalloid to those atoms.", "Electrons between the atoms, as in an electride, count as an atom's unless the density has a maximum there.", "The values leave out spin–orbit coupling.", "The remaining notes are on the crystal's structure and ground state.", "r²SCAN+rVV10 can give a metal moments that are too large, or that the real one lacks, and can choose the wrong order."], "structure": {"cell": {"a": 16.098, "b": 8.388, "c": 8.325}, "sites": [["La", "4a", 0, 0, 0], ["La", "16g", 0.1289, 0.1726, 0.3293], ["Ga", "8f", 0, 0.116, 0.6165], ["Te", "8d", 0.2054, 0, 0]], "relaxed_in": "r²SCAN+rVV10", "starting_structure": "a calculated one from the Alexandria database"}, "values": {"mean_charges_e": {"La": 1.24, "Ga": -1.66, "Te": -1.43}, "charges_of_unlike_sites_e": {"La1": 1.01, "La2": 1.29}, "mean_basin_volumes_Å3": {"La": 26.5, "Ga": 32.1, "Te": 42.2}}, "ground_state": {"method": "r²SCAN+rVV10", "program": "our DFT code", "energy_above_hull_meV_per_atom": 19, "magnetic_order": "ferromagnetic"}, "run_times": {"this_property": ["Our DFT code, r²SCAN+rVV10 single point with Bader charges (18 atoms, 180 k-points, spin-polarised): 2.0 min on 16 vCPUs (AMD EPYC)."]}}